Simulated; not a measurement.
{"formula": "C14H18N2O5Zn", "space_group": "C2/c", "property": "Bader charges", "method": {"name": "r²SCAN+rVV10, with Bader's analysis of the density", "program": "our DFT code", "known_error": "In our tests on over 100 crystals, our DFT code's and VASP's mean charges of an element differed by 0.01 e in the median, and by about 0.3 e at most, in perchlorates, where our DFT code's match a calculation with all the electrons."}, "notes": ["Sites are numbered by element in the order of the structure's list, and are given only where an element's atoms differ by 0.05 e or more.", "A Bader charge is not an oxidation state: in a salt it's usually smaller, and in an alloy it also counts how the atoms share the space.", "Our own script averages the atoms' charges, and gives any maximum of the density on a bond between two like atoms of a non-metal or metalloid to those atoms.", "The remaining notes are on the crystal's structure and ground state.", "The gap in r²SCAN+rVV10 is typically 20 to 30% too narrow, by our tests."], "structure": {"cell": {"a": 10.866, "b": 18.55, "c": 7.061, "beta": 117.09}, "sites": [["N", "8f", -0.0003, 0.1503, 0.0661], ["H", "8f", 0.0389, 0.3683, 0.5084], ["H", "8f", 0.0738, 0.2849, 0.8539], ["H", "8f", 0.0839, 0.0468, 0.1391], ["H", "8f", 0.0969, 0.0501, 0.4786], ["H", "8f", 0.1161, 0.2445, 0.4932], ["H", "8f", 0.1313, 0.2401, 0.1708], ["H", "8f", 0.2146, 0.1649, 0.5708], ["H", "8f", 0.2141, 0.1561, 0.2381], ["H", "8f", 0.2279, 0.4541, 0.5598], ["Zn", "4e", 0, 0.855, 0.25], ["C", "8f", 0.0031, 0.9241, 0.861], ["C", "8f", 0.0226, 0.4261, 0.5057], ["C", "8f", 0.1066, 0.4519, 0.0294], ["C", "8f", 0.1221, 0.1892, 0.4447], ["C", "8f", 0.1252, 0.1863, 0.2278], ["C", "8f", 0.1279, 0.4738, 0.5346], ["C", "8f", 0.2219, 0.4003, 0.0679], ["O", "4e", 0, 0.7462, 0.25], ["O", "8f", 0.1568, 0.0732, 0.8565], ["O", "8f", 0.1977, 0.3345, 0.0326]], "relaxed_in": "r²SCAN+rVV10", "starting_structure": "a measured one from the Crystallography Open Database"}, "values": {"mean_charges_e": {"N": -1.06, "H": 0.11, "Zn": 1.36, "C": 0.36, "O": -1.27}, "charges_of_unlike_sites_e": {"H1": 0.06, "H2": 0.66, "H3": 0.06, "H4": 0.04, "H5": 0.03, "H6": 0.07, "H7": 0.03, "H8": 0.04, "H9": 0.06, "C1": 0.3, "C2": -0.03, "C3": -0.02, "C4": 0.3, "C5": 0.29, "C6": -0.02, "C7": 1.71}, "mean_basin_volumes_Å3": {"N": 8.8, "H": 5.2, "Zn": 10.1, "C": 8.3, "O": 15.3}}, "ground_state": {"method": "r²SCAN+rVV10", "program": "our DFT code", "energy_above_hull_meV_per_atom": 146, "magnetic_order": "none"}, "run_times": {"this_property": ["Our DFT code, r²SCAN+rVV10 single point with Bader charges (80 atoms, 60 k-points): 43 s on 16 vCPUs (AMD EPYC)."]}}